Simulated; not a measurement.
{"formula": "Ag2WO4", "space_group": "Fd-3m", "property": "relaxed structure and ground state", "method": {"name": "revPBE", "program": "dft", "in_general": "The crystal is relaxed with density functional theory in a plane-wave PAW code, using revPBE, a GGA functional, with spin. DFT starts from a learned potential's guess (PET-MAD or PET-OMat) where that lies near the starting structure, and from the starting structure too where the guess goes far. A few collinear magnetic orders are tried wherever a moment survives, and the relaxation keeps the starting symmetry unless such an order lowers it. All this is at 0 K, for perfectly ordered crystals, without zero-point energy, spin–orbit coupling, a Hubbard U or long-range dispersion forces."}, "values": {"volume_Å3_per_atom": 15.95, "density_g_per_cm3": 6.89, "formation_energy_eV_per_atom": -1.166, "band_gap_eV": 1.76, "least_direct_gap_eV": 1.76, "magnetic_order": "none"}, "structure": {"origin_choice": 2, "cell": {"a": 9.631}, "sites": [["Ag", "16c", 0, 0, 0], ["W", "8b", 0.375, 0.375, 0.375], ["O", "32e", 0.2669, 0.2669, 0.2669]], "relaxed_in": "revPBE", "starting_structure": "a calculated one from the Open Quantum Materials Database", "before_relaxation": {"space_group": "Fd-3m", "origin_choice": 2, "cell": {"a": 9.34}, "sites": [["Ag", "16c", 0, 0, 0], ["W", "8b", 0.375, 0.375, 0.375], ["O", "32e", 0.2635, 0.2635, 0.2635]]}}, "notes_on_the_results": {"notes": ["Relaxed Ag₂WO₄: space group Fd-3m, 14 atoms in the primitive cell, 15.95 Å³ per atom, 6.89 g/cm³", "Neighbours: Ag has 6 O at 2.58 Å [AgO₆ octahedron, angles 83 to 97°]. W has 4 O at 1.80 Å [WO₄ tetrahedron]. O has 1 W at 1.80 Å and 3 Ag at 2.58 Å. The shortest Ag–Ag distance is 3.41 Å and Ag–W 3.99 Å.", "Formation energy: −1.166 eV per atom, from fcc Ag (space group Fm-3m), bcc W (space group Im-3m) and O₂ molecules.", "Magnetism: no moments survive from a start with parallel spins.", "Band gap (revPBE): 1.76 eV, direct, at Γ."]}, "run_times": {"this_calculation": ["The learned potential PET-MAD, first guess at the structure, which DFT may not use (14 atoms): 17 s on 4 vCPUs (AMD EPYC).", "revPBE single point (14 atoms, 4×4×4 k-mesh, spin-polarised): 8 s on 4 vCPUs (AMD EPYC).", "revPBE relaxation, 3 runs (14 atoms): from 8 s to 9 s (both of those: 4×4×4 k-mesh, 5 steps) on 4 vCPUs (AMD EPYC), summing to 25 s.", "revPBE single point with band energies, 2 runs (14 atoms, 4×4×4 k-mesh): 4 s (bands at 2 k-points) and 6 s (bands at 20 k-points) on 4 vCPUs (AMD EPYC).", "Together these used 4.0 vCPU-minutes."]}}